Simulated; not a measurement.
{"formula": "CoNiZn2", "space_group": "P4/mmm", "property": "optical response and colour of a metal", "method": {"name": "r²SCAN", "program": "dft", "known_error": "In our tests on 21 metals, its reflectance near 633 nm missed the measured one by 4 percentage points in the median, but by 19 to 28 in copper, TiN and AuAl₂, and in an earlier test by 38 in VN."}, "notes": ["The spectrum is that of independent particles, without local fields or spin–orbit coupling. The free electrons' damping isn't calculated, but taken as 0.1 eV. The transitions between bands are smeared by 0.1 eV, and their lifetimes, which would smooth peaks and dips, are left out.", "A reflectance is a flat surface's at normal incidence, and the colour is that of its mirror reflection in daylight. They and ε are means over polarisations. The film is free-standing and has that mean ε, and the sunlight is AM1.5G. The sphere is far smaller than the wavelength, and a value for a range is a mean over photon energy.", "These are the figures of the magnetic order that is given, and can change much with that order. The plasma energy and colour can be far off if the moments are false.", "The lowest plasmon is taken as the first energy at which ε₁ rises through zero with an ε₂ under 2, or under 5 if that zero is sharp. The strongest peak of energy loss can lie far higher. Over 8 eV ε₁ often grazes zero, so the plasmon can be many eV wide, and another zero could have counted. Its energy hasn't been tested against measurement.", "The remaining notes are on the crystal's structure and ground state.", "r²SCAN puts the magnetic metals Cr, Fe and Co too low in energy beside many of their compounds, so one that has been made can seem unstable, most of all where that element is among its competing phases.", "r²SCAN can give a metal moments that are too large, or that the real one lacks, and can choose the wrong order."], "caution": "The crystal's structure or ground state is in some doubt; see the notes after the results.", "structure": {"cell": {"a": 4.016, "c": 2.909}, "sites": [["Co", "1a", 0, 0, 0], ["Ni", "1c", 0.5, 0.5, 0], ["Zn", "2e", 0, 0.5, 0.5]], "relaxed_in": "r²SCAN", "starting_structure": "a calculated one from the Alexandria database"}, "values": {"unscreened_plasma_energy_of_free_electrons_eV": 3.76, "polarisation_of_plasmon_and_onset": "across c", "lowest_plasmon_eV": 14.09, "interband_onset_eV": null, "reflectance_percent": {"450 nm": 51, "550 nm": 58, "633 nm": 64, "650 nm": 65}, "permittivity_at_633_nm": {"ε1": -9.0, "ε2": 17}, "interband_ε2": {"0.5 eV": 72, "0.75 eV": 67, "1 eV": 42, "1.25 eV": 41, "1.5 eV": 32, "2 eV": 16, "3 eV": 8.7, "5 eV": 9.7}, "plasmonic_quality_−ε1/ε2_at_633_nm": 0.54, "colour_CIELAB": {"L*": 81, "a*": 1, "b*": 8, "C*": 8}, "sunlight_absorbed_by_an_opaque_piece_percent": 36, "daylight_through_a_10_nm_film_percent": 29, "width_of_hyperbolic_range_eV": null, "absorption_of_a_small_sphere_in_water_um2_per_um3": {"400 to 700 nm": 22, "700 to 1350 nm": 4.1}, "mean_interband_ε2_from_800_to_2500_nm": 50}, "ground_state": {"method": "r²SCAN", "program": "dft", "energy_above_hull_meV_per_atom": 79, "magnetic_order": "antiferromagnetic"}, "notes_on_the_results": {"notes": ["The free electrons' plasma energy is 3.76 eV (3.8 across c and 3.7 along c). The plasmon is given for light polarised across c, where the crystal conducts best. That polarisation's ε₁ first rises through zero at 0.48 eV, but with an ε₂ of 74 that is too damped to count as a plasmon. The lowest zero that is sharp, or has little loss, is the plasmon at 14.09 eV.", "Up to 8 eV, the mean ε₂ of the transitions between bands has a local peak of 12 at 4.8 eV. For light polarised across c, the ε₂ of the transitions between bands is already over 1 at 0.3 eV, the lowest energy that is looked at, so no onset is given. A clear window, in which it stays under 1 just above the plasmon, is looked for only where the plasmon lies under 5 eV.", "At 633 nm, depending on the polarisation, the reflectance runs from 61 to 68%, a contrast of 7 points.", "Between 0.5 and 5 eV, a small sphere of it in water absorbs with its most prominent peak at 3.52 eV, where its cross-section for each volume is 44 μm² per μm³ and ε is −0.52 + 6.9i for the polarisation that absorbs most. By 5 eV that cross-section has risen further, to 54. The sphere's plasmon needs ε₁ near −3.5 and a small ε₂.", "From 0.3 eV, the lowest energy that is looked at, to 0.82 eV, ε₁ is negative for one polarisation and positive for another, and that is the widest of several such stretches. But to count as hyperbolic it has to be larger in size than ε₂ in both, and no such range is 0.05 eV wide. Within that stretch it comes nearest at 0.47 eV, where ε is −1.8 + 74i across c and −44 + 104i along c.", "The order of its spins splits polarisations that the structure makes alike, so its contrast between polarisations and any hyperbolic range may owe something to that order, and aren't given as values.", "The remaining notes are on the crystal's structure and ground state.", "Another structure of this formula, one built by analogy with a form of NiRhZn₂, in space group Fm-3m, lies 8 meV per atom below the crystal.", "A non-collinear magnetic order, of which none was calculated, is likely to be lower."]}, "run_times": {"this_property": ["r²SCAN single point with independent-particle optics (8 atoms, 864 k-points, 216-point k-mesh for the optics, 112 bands, k·p interpolation between the k-points, spin-polarised): 59 s on 16 vCPUs (AMD EPYC)."]}}